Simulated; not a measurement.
{"material": "amorphous SiO₂/largely crystalline HfO₂ with an oxide layer of 50% Nd and 50% Sc, at 3.6×10¹⁴ cations/cm²", "family": "thinner and thicker dipole layers between amorphous silica and largely crystalline hafnia", "design": {"dopant": "Sc", "codopant": "Nd", "share": 50, "cations": 4}, "added_cations_1e14_per_cm2": {"Nd": 1.81, "Sc": 1.81}, "method": "Learned potentials made this structure. NEP89 quenched the two films, and PET-MAD relaxed them, and then, with every mass set to 25 u, melted the middle of the stack at 5000 K, held it at 3200 K for 4.5 ps, cooled it to 1400 K in 9 ps and then to 100 K, and relaxed it. r²SCAN in our DFT code at 500 eV (PAW, Γ point, dipole correction) then relaxed it for up to 12 steps, towards 0.12 eV/Å. Atoms tagged 0 stayed where the potentials put them, and those tagged 2 moved as one body. The undoped stacks' and crystalline oxides' values were calculated beforehand in our DFT code, with the same PAW files. A threshold shift is the vacuum step of a blank, which is the same stack with a layer of HfO₂, less this stack's. The learned potential is poor for open 4f shells, so it melted La in place of Nd, and only the DFT relaxation tells the two apart. There Nd is trivalent, with its 4f electrons held in the core, so their levels are left out of the gap. The blank's layer has as many cations as this one. What HSE06 adds to the blank is taken from a blank with eight. No cell was tested for whether bonds still join the silica to the hafnia.", "check_against_measurements": "At this dose the method failed its check. With La, Al and Y, mean shifts from the blank were 0.165 V off, where predicting no shift gives 0.166, though the three came out in the measured order. From the stack with no layer, which wasn't the check's zero, they were 0.05 V off. The measured values were interpolated or scaled from other doses, and the other elements and quantities are unchecked at this one. No measured shift was compared for Nd. Measured with Sc alone, in other stacks: −0.05 V for a whole film of its oxide, with fixed charge taken out (Adachi et al., ECS Transactions 11(4), 157, 2007).", "limits": "There is no silicon channel, gate metal or fixed charge, and the layer was put at the interface by hand. The potentials have no explicit long-range electrostatics. PET-MAD's energies favour large dipoles more than r²SCAN's do, so it probably exaggerates differences between layers. The slab's free faces can set its gap. The melt's height is fixed by an assumed volume for each oxide, which the added thickness mostly repeats.", "note": "This is one small glass. Its step scatters from glass to glass by 0.6 to 1.2 V, depending on the layer, so only the mean of many is a prediction. A state's shares are as our DFT code divides it among the atoms, and another division would give other shares.", "caution": "Some of these results are doubtful; see the notes after them.", "zero_of_the_shifts": "The blank only adds HfO₂ to HfO₂, which should shift nothing, yet its vacuum step lies 0.21 ± 0.05 V from that of the stack with no layer, for an unknown cause. So the zero of these shifts is unsure by about that much, and those from the blank were mostly more negative than the measured ones.", "threshold_shift_of_all_cells_V": {"mean": -0.239, "standard_error": 0.07, "cells": 127, "mean_from_the_stack_with_no_layer": -0.028}, "r2SCAN": {"vacuum_step_hafnia_less_silica_eV": -1.352, "slab_gap_eV": 4.481, "highest_filled_state_shares": {"Si": 0.01, "O": 0.96, "Hf": 0.02, "Sc": 0.0, "Nd": 0.0}, "lowest_empty_state_shares": {"Si": 0.0, "O": 0.42, "Hf": 0.58, "Sc": 0.0, "Nd": 0.0}, "threshold_shift_V": -0.092, "largest_force_left_eV_per_angstrom": 0.084, "dopants": {"Nd": {"effective_coordination_number": 5.89, "oxygen_bond_angstrom": 2.411, "share_of_its_oxygens_on_Si": 0.58, "share_of_its_oxygens_on_Hf": 0.67}, "Sc": {"effective_coordination_number": 4.89, "oxygen_bond_angstrom": 2.064, "share_of_its_oxygens_on_Si": 0.56, "share_of_its_oxygens_on_Hf": 0.56}}, "Si_O_Si_bridges": 42, "oxygens_on_one_Si": 12, "O_O_bonds": 0}, "structure_from_the_learned_potentials": {"cell_angstrom": [10.5, 10.5, 28.0], "elements": "Si O O O O O O Si O Si O O Si O Si Si O O O O O O O Si O Si Si Si O Si O O Si O Si O O O Si Si O O O O O O Si Si O O O O O O Si Si O O O O O Si Si O O O O Si O Si O Si Hf O O Hf O O Hf Hf Hf O O Hf O O Hf O O O O O O Hf Hf O O Hf O O O O O O O O Hf O O Hf O O Hf Hf O O Hf O O O O O O Hf O Hf O O O Hf O O O Hf Hf Hf Hf O O O O O Hf Hf O Sc Nd O Sc Nd O O O O", "tags": "1110101010101110100110010101011000111110100101100001110011010011010000012111122211122211212122121112111211122212212212112221211112122121212122221111111111", "positions_angstrom": [[8.813, 4.535, 11.697], [6.119, 9.145, 10.527], [8.549, 7.242, 14.986], [4.388, 4.452, 6.29], [1.479, 6.936, 11.215], [7.135, 4.186, 6.223], [1.515, 0.982, 12.094], [8.097, 5.47, 6.599], [9.394, 3.206, 12.337], [2.338, 1.19, 6.034], [6.304, 1.242, 10.036], [5.652, 2.505, 7.668], [5.554, 7.758, 9.879], [6.755, 6.655, 10.148], [9.355, 6.52, 13.761], [0.326, 8.301, 8.66], [9.702, 7.558, 12.55], [5.387, 7.601, 8.268], [7.51, 8.94, 7.201], [8.02, 0.175, 11.744], [2.864, 0.116, 14.3], [2.685, 3.723, 8.002], [7.8, 0.941, 7.792], [1.971, 2.16, 11.095], [9.202, 10.196, 5.646], [5.518, 1.563, 13.629], [0.176, 9.542, 5.977], [3.204, 3.78, 13.285], [9.549, 5.746, 5.898], [1.849, 10.209, 13.103], [9.868, 5.501, 10.942], [5.148, 8.707, 6.006], [6.307, 1.23, 8.439], [0.181, 9.492, 7.591], [2.505, 8.124, 10.771], [6.94, 2.353, 13.648], [9.848, 7.99, 9.92], [2.266, 3.457, 12.022], [7.275, 5.302, 9.352], [5.132, 10.328, 6.262], [8.25, 5.45, 13.009], [1.743, 5.409, 6.062], [5.978, 4.854, 8.504], [10.188, 1.833, 14.549], [0.517, 6.892, 7.869], [3.234, 1.872, 10.02], [4.264, 6.157, 14.451], [0.481, 6.482, 6.295], [0.49, 7.967, 5.51], [2.345, 2.781, 5.577], [3.814, 0.568, 5.717], [4.037, 7.597, 10.494], [1.781, 8.696, 9.413], [0.09, 5.625, 14.208], [2.765, 4.144, 6.432], [6.256, 7.944, 6.937], [7.661, 4.291, 10.568], [5.741, 6.754, 14.186], [8.501, 5.274, 8.174], [5.552, 0.362, 12.492], [6.557, 0.323, 5.6], [7.849, 10.387, 6.53], [6.544, 0.083, 11.165], [2.516, 9.142, 12.05], [1.267, 0.123, 5.405], [0.996, 2.526, 9.811], [5.297, 0.058, 7.888], [2.272, 2.344, 8.748], [1.971, 1.234, 7.618], [5.749, 4.013, 7.114], [7.004, 6.656, 6.319], [10.359, 7.021, 11.159], [10.034, 2.125, 22.16], [7.29, 7.438, 18.916], [7.233, 3.839, 18.959], [3.239, 7.605, 17.028], [9.909, 1.487, 17.302], [3.636, 3.874, 22.586], [2.194, 7.372, 21.065], [4.785, 5.622, 22.153], [3.069, 3.939, 16.697], [8.281, 10.434, 14.585], [4.697, 9.025, 16.467], [10.033, 5.624, 22.168], [6.034, 5.623, 20.568], [6.076, 0.372, 22.534], [1.007, 2.215, 18.376], [2.189, 3.826, 18.968], [8.885, 7.375, 22.595], [1.982, 7.487, 18.888], [8.888, 0.381, 22.595], [1.559, 0.337, 18.966], [8.886, 3.873, 22.59], [4.783, 9.12, 22.158], [0.763, 9.049, 18.436], [0.784, 9.118, 20.583], [6.88, 2.403, 16.84], [0.803, 5.378, 18.443], [7.146, 5.791, 16.917], [0.828, 3.876, 22.533], [10.047, 6.889, 18.123], [4.745, 3.897, 18.045], [10.014, 3.809, 18.827], [3.312, 9.121, 20.771], [2.388, 5.767, 17.147], [3.25, 7.228, 15.048], [5.944, 9.244, 18.331], [8.564, 2.126, 20.771], [0.828, 0.374, 22.533], [7.45, 7.374, 21.061], [0.512, 9.776, 13.915], [3.636, 7.372, 22.585], [10.035, 9.124, 22.17], [5.945, 5.567, 18.469], [8.563, 9.126, 20.784], [3.308, 5.623, 20.77], [8.657, 3.09, 17.473], [0.791, 2.123, 20.577], [2.656, 1.907, 16.97], [7.074, 0.394, 18.967], [0.782, 5.627, 20.581], [3.315, 2.121, 20.776], [6.077, 3.879, 22.533], [5.831, 2.077, 18.465], [3.637, 0.37, 22.589], [8.429, 7.428, 17.097], [0.925, 3.839, 16.81], [4.687, 0.47, 18.048], [2.383, 3.633, 14.682], [7.451, 0.376, 21.067], [4.78, 7.245, 18.302], [8.562, 5.626, 20.78], [6.076, 7.369, 22.529], [9.981, 0.059, 15.446], [7.448, 3.876, 21.061], [3.58, 0.244, 16.168], [4.783, 2.123, 22.166], [9.837, 9.184, 17.034], [6.037, 2.129, 20.583], [4.542, 4.966, 15.605], [0.827, 7.375, 22.543], [6.037, 9.119, 20.576], [2.198, 3.872, 21.06], [2.2, 0.372, 21.062], [5.254, 0.808, 15.046], [0.248, 3.761, 14.863], [6.423, 9.014, 14.595], [7.183, 8.973, 16.806], [8.706, 1.475, 13.084], [6.859, 4.523, 14.849], [3.773, 5.292, 13.153], [4.441, 2.731, 13.336], [2.12, 9.309, 16.903], [8.911, 4.056, 15.812]]}, "structure_after_r2SCAN": {"cell_angstrom": [10.5, 10.5, 28.0], "elements": "Si O O O O O O Si O Si O O Si O Si Si O O O O O O O Si O Si Si Si O Si O O Si O Si O O O Si Si O O O O O O Si Si O O O O O O Si Si O O O O O Si Si O O O O Si O Si O Si Hf O O Hf O O Hf Hf Hf O O Hf O O Hf O O O O O O Hf Hf O O Hf O O O O O O O O Hf O O Hf O O Hf Hf O O Hf O O O O O O Hf O Hf O O O Hf O O O Hf Hf Hf Hf O O O O O Hf Hf O Sc Nd O Sc Nd O O O O", "tags": "1110101010101110100110010101011000111110100101100001110011010011010000012111122211122211212122121112111211122212212212112221211112122121212122221111111111", "positions_angstrom": [[8.944, 4.45, 11.559], [6.261, 9.077, 10.429], [8.654, 7.131, 14.801], [4.388, 4.452, 6.29], [1.554, 6.862, 11.095], [7.135, 4.186, 6.223], [1.4, 0.858, 11.973], [8.097, 5.47, 6.599], [9.58, 3.152, 12.218], [2.338, 1.19, 6.034], [6.289, 1.214, 10.033], [5.652, 2.505, 7.668], [5.61, 7.705, 9.862], [6.781, 6.585, 10.158], [9.501, 6.418, 13.617], [0.326, 8.301, 8.66], [9.801, 7.483, 12.436], [5.387, 7.601, 8.268], [7.51, 8.94, 7.201], [8.23, 0.176, 11.459], [2.916, 0.099, 14.1], [2.685, 3.723, 8.002], [7.8, 0.941, 7.792], [1.886, 2.07, 11.038], [9.202, 10.196, 5.646], [5.644, 1.446, 13.458], [0.176, 9.542, 5.977], [3.345, 3.612, 13.062], [9.549, 5.746, 5.898], [1.858, 10.121, 12.982], [9.957, 5.435, 10.782], [5.148, 8.707, 6.006], [6.307, 1.23, 8.439], [0.181, 9.492, 7.591], [2.562, 8.074, 10.686], [7.023, 2.309, 13.448], [9.859, 7.979, 9.903], [2.196, 3.36, 11.965], [7.295, 5.254, 9.343], [5.132, 10.328, 6.262], [8.392, 5.356, 12.864], [1.743, 5.409, 6.062], [5.978, 4.854, 8.504], [10.318, 1.666, 14.328], [0.517, 6.892, 7.869], [3.196, 1.827, 10.014], [4.454, 5.99, 14.169], [0.481, 6.482, 6.295], [0.49, 7.967, 5.51], [2.345, 2.781, 5.577], [3.814, 0.568, 5.717], [4.106, 7.564, 10.485], [1.816, 8.671, 9.356], [0.259, 5.545, 14.029], [2.765, 4.144, 6.432], [6.256, 7.944, 6.937], [7.731, 4.196, 10.502], [5.916, 6.63, 13.92], [8.501, 5.274, 8.174], [5.808, 0.144, 12.446], [6.557, 0.323, 5.6], [7.849, 10.387, 6.53], [6.711, 0.0, 11.044], [2.575, 9.089, 11.95], [1.267, 0.123, 5.405], [0.952, 2.492, 9.753], [5.297, 0.058, 7.888], [2.272, 2.344, 8.748], [1.971, 1.234, 7.618], [5.749, 4.013, 7.114], [7.004, 6.656, 6.319], [10.439, 6.95, 11.05], [10.205, 1.936, 21.844], [7.44, 7.258, 18.626], [7.398, 3.648, 18.655], [3.387, 7.418, 16.704], [10.016, 1.342, 17.034], [3.808, 3.685, 22.271], [2.365, 7.184, 20.749], [4.956, 5.434, 21.837], [3.231, 3.772, 16.456], [8.335, 10.335, 14.326], [4.82, 8.872, 16.156], [10.204, 5.436, 21.852], [6.205, 5.434, 20.252], [6.247, 0.183, 22.218], [1.137, 2.037, 18.079], [2.345, 3.658, 18.653], [9.056, 7.187, 22.279], [2.169, 7.298, 18.584], [9.059, 0.192, 22.279], [1.706, 0.15, 18.653], [9.057, 3.684, 22.274], [4.954, 8.931, 21.842], [0.921, 8.845, 18.145], [0.955, 8.929, 20.267], [7.075, 2.24, 16.532], [0.952, 5.202, 18.131], [7.37, 5.563, 16.672], [0.998, 3.687, 22.217], [10.234, 6.751, 17.841], [4.918, 3.698, 17.76], [10.161, 3.654, 18.542], [3.483, 8.932, 20.455], [2.526, 5.592, 16.821], [3.404, 7.047, 14.726], [6.068, 9.079, 18.043], [8.735, 1.937, 20.455], [0.999, 0.186, 22.217], [7.621, 7.186, 20.745], [0.592, 9.588, 13.83], [3.807, 7.184, 22.27], [10.206, 8.935, 21.854], [6.099, 5.368, 18.165], [8.734, 8.938, 20.468], [3.479, 5.434, 20.454], [8.822, 2.997, 17.138], [0.962, 1.935, 20.262], [2.782, 1.75, 16.727], [7.238, 0.203, 18.652], [0.953, 5.439, 20.265], [3.486, 1.933, 20.46], [6.248, 3.691, 22.217], [6.027, 1.888, 18.152], [3.808, 0.182, 22.273], [8.579, 7.29, 16.872], [1.049, 3.662, 16.515], [4.835, 0.299, 17.78], [2.585, 3.495, 14.486], [7.622, 0.187, 20.751], [4.944, 7.043, 17.954], [8.733, 5.437, 20.464], [6.247, 7.18, 22.213], [9.996, -0.068, 15.268], [7.618, 3.687, 20.745], [3.663, 0.093, 15.94], [4.954, 1.934, 21.85], [9.924, 9.044, 16.834], [6.208, 1.94, 20.267], [4.745, 4.822, 15.349], [0.998, 7.186, 22.227], [6.208, 8.93, 20.26], [2.37, 3.684, 20.744], [2.371, 0.183, 20.746], [5.343, 0.725, 14.879], [0.417, 3.617, 14.53], [6.498, 8.895, 14.401], [7.307, 8.813, 16.536], [8.825, 1.397, 12.899], [7.034, 4.453, 14.596], [3.993, 5.087, 12.884], [4.494, 2.476, 12.976], [2.252, 9.11, 16.606], [9.074, 3.903, 15.446]]}, "notes_on_the_results": {"known_limit": "Where our DFT code holds a lanthanide's 4f shell in the core, it uses pslibrary's PAW files with an added f projector. That projector was set by agreement with VASP, so a repeat in VASP isn't wholly independent. "}, "run_times": ["melt and quench of 2 cells with the learned potential PET-MAD, 64 runs (154 atoms): 2,997 to 4,966 s each on 4 vCPUs (AMD EPYC, Intel Xeon).", "r²SCAN relaxation in our DFT code, 128 runs (154 atoms): 98 to 805 s each on 16 vCPUs (AMD EPYC, Intel Xeon).", "HSE06 single point in our DFT code, 4 runs (154 atoms): 372 to 585 s each on 16 vCPUs (AMD EPYC)."]}